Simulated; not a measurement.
{"property": "migration barrier of a dopant or an impurity", "host": "Al2O3", "host_structure": "θ-phase", "guest": "Br", "defect": "interstitial Br", "charge": 1, "unpaired_electrons": 0, "choice_of_charge": "A rough first look in r²SCAN tried the charges +1 and −1. This one was taken as the lowest of those over part of the gap. It needn't be the stable one at a given Fermi level.", "definition": "The highest point of the lowest path that was found on which the guest can travel without end in at least one direction, counted from the defect's lowest form (a form is a relaxed local minimum), at a fixed charge and spin. As for diffusion in equilibrium, the path needn't pass through that form, though a guest that starts there has to get out of it first. The guest may take a host atom's site while that atom stays beside it (within 3.3 Å for the lowest form, unless the path has a lower one, and about 4.7 Å on the way, or 0.3 Å more in the larger cell). It leaves out the energy to form the defect, and any trapping at others.", "method": "Plane-wave PAW DFT in our DFT code, on the host's r²SCAN lattice, with the supercell fixed and all atoms free. Forms were relaxed from many starts and joined by climbing-image elastic bands, in r²SCAN at 420 eV, in 100 sites with one mean-value k-point. The search then went on from its low forms and hops in 240 sites with the Γ point. In all it took 162 relaxations and 116 bands in r²SCAN. r²SCAN's barrier is from single points on the deciding structures, at 520 eV with one mean-value k-point. HSE06's adds to each of those the change from r²SCAN to HSE06 in the 100-site cell, where both relaxed the forms and the bands. HSE06 had no search of its own. The barrier has no spin polarisation. Single points at 420 eV, with the searches' k-points, then tested the lowest form and the highest saddle against r²SCAN's triplet and, if that lay under 2.5 eV above, against a start with opposite spins. Warnings about magnetism can come from those. A charged cell has a uniform background, and no correction, which would nearly cancel in a barrier. There is no zero-point, thermal, spin–orbit or added dispersion term.", "known_errors": "Against measured barriers of interstitials, r²SCAN missed 13 in covalent semiconductors, mostly silicon, by 0.11 eV on average (at worst 0.75 too low); 5 of H, Li and He in TiO₂, SnO₂ and In₂O₃ by 0.42 eV on average (at worst 1.15 too low); and 10 loosely measured ones, most in nitrides, by 0.43 eV on average (at worst 1.15 too low). HSE06 did about as well. None was of a halogen or in HfO₂, ZrO₂ or Al₂O₃, and a measured barrier can include trapping or be along a harder direction. The search can miss a lower form or path. A second one, with other random starts and twice the effort, moved 3 of 97 barriers by over 0.1 eV. VASP, on the same structures, came within 0.02 eV of 18 r²SCAN barriers of closed-shell defects in hosts with a gap, on average, and 0.11 at worst.", "migration_barrier_eV": {"r2SCAN": 0.27, "HSE06": 0.34}, "r2SCAN_barrier_is_for_travel": "along [0 1 0]", "directions": {"about": "These are r²SCAN's as relaxed, and those by extent count from form A. Directions and planes are in the conventional cell, and stand for their equivalents, which together may span more dimensions than one path does. All but the lowest had a lighter search, and so are upper bounds.", "r2SCAN_barriers_by_extent_of_travel_eV": {"along [0 1 0]": 0.27, "within the (2 0 -1) plane": 3.01, "in all three dimensions": 3.12}}, "path": {"about": "Structures and energies here are r²SCAN's as relaxed, before the final single points, and energies count from form A. A letter stands for all of a form's copies by symmetry, and a hop may be taken either way. Up to five of the lowest forms are listed, with those on the path. Other atoms than those named may lie well off their sites.", "forms": {"A": {"r2SCAN_energy_eV": 0.0, "is": "Br between the sites. Nearest to the guest are 1 O at 1.77 Å and 1 O at 2.16 Å."}, "B": {"r2SCAN_energy_eV": 0.23, "is": "Br between the sites. Nearest to the guest are 2 O at 1.92 Å and 2 Al at 2.38 Å."}, "C": {"r2SCAN_energy_eV": 0.48, "is": "Br 0.4 Å from a site of O, with a displaced O atom 2.6 Å from it. Nearest to the guest are 3 Al at 2.34 to 2.44 Å, 1 O at 2.58 Å and 6 O at 2.80 to 2.91 Å."}, "D": {"r2SCAN_energy_eV": 0.61, "is": "Br between the sites, with a displaced Al atom 2.2 Å from it. Nearest to the guest are 2 O at 1.86 to 1.97 Å and 1 Al at 2.22 Å."}, "E": {"r2SCAN_energy_eV": 0.68, "is": "Br 0.8 Å from a site of O, with a displaced O atom 1.8 Å from it. Nearest to the guest are 1 O at 1.75 Å."}}, "hops": [{"hop": 1, "between": ["B", "A"], "largest_moves": "Al by 0.9 Å and Br by 0.4 Å", "r2SCAN_energies_along_it_eV": [0.23, 0.27, 0.22, 0.09, 0.0], "is_the_highest": true}, {"hop": 2, "between": ["A", "A"], "largest_moves": "Br by 0.9 Å", "r2SCAN_energies_along_it_eV": [0.0, 0.09, 0.1, 0.09, 0.0]}], "a_sequence_of_hops_that_repeats": [1, 1, 2], "at_the_highest_saddle": "Nearest to the guest are 2 O at 1.85 to 2.00 Å."}, "r2SCAN_as_relaxed_by_sites_in_the_supercell_eV": {"100": 0.18, "240": 0.27, "100, for the larger cell's form and saddle": 0.18}, "structures": {"about": "The cells are the host's r²SCAN ones. The atoms are those within 4.5 Å of the guest, in Å from it, as r²SCAN relaxed them. The saddle needn't lie beside the lowest form.", "space_group": "C2/m (12)", "conventional_cell_ang": [[11.807, 0.0, 0.0], [0.0, 2.909, 0.0], [-1.365, 0.0, 5.451]], "supercell_ang": [[2.729, 8.728, -10.903], [2.729, -8.728, -10.903], [-13.171, 0.0, 5.451]], "lowest_form": ["Br 0.00 0.00 0.00", "O -1.41 -0.45 0.97", "O 1.83 0.97 -0.63", "Al 1.92 1.00 1.23", "O 0.05 -0.47 -2.56", "O 1.72 -1.94 -0.61", "Al -1.37 1.11 2.03", "Al 2.04 -0.51 -1.82", "O -1.00 2.49 0.75", "O 0.60 1.06 2.51", "Al -1.71 -0.42 -2.21", "O -2.30 1.02 -1.38", "Al -1.28 2.41 -0.99", "Al 1.92 -1.91 1.15", "Al -1.30 -1.99 1.95", "O 0.58 -1.88 2.41", "O -2.25 -1.87 -1.37", "O 2.86 -0.46 1.49", "O 0.03 2.39 -2.27", "O -0.91 -3.32 0.69", "Al 1.90 2.48 -1.72", "O -1.39 -0.42 3.33", "Al -1.27 -3.29 -1.03", "O -3.16 1.08 1.59", "O 2.06 0.98 -3.11", "Al 0.45 -0.42 3.84", "Al 0.28 0.97 -3.76", "O -3.13 -1.96 1.57", "O 0.03 -3.32 -2.31", "O 2.85 2.46 1.48", "O 3.80 -0.48 -1.41", "Al -3.94 -0.44 1.20", "O 2.07 -1.92 -3.11", "O 1.53 3.89 -0.53", "Al 0.26 -1.90 -3.77", "Al 1.89 -3.40 -1.69", "O -1.40 2.51 3.25", "O -1.73 0.87 -3.93", "O -4.39 -0.44 -0.50"], "highest_saddle": ["Br 0.00 0.00 0.00", "O -1.58 0.64 0.72", "O 1.69 -0.84 -0.65", "Al -1.66 0.62 -1.58", "Al 1.85 -0.86 1.29", "O -0.18 0.67 -2.56", "O 0.45 -0.90 2.46", "Al -1.60 -0.94 1.92", "O 1.49 2.11 -0.69", "O -1.22 -2.33 0.67", "Al 1.84 0.71 -1.91", "Al 1.74 2.08 1.07", "Al -1.50 -2.30 -1.08", "O -2.48 -0.88 -1.45", "O 0.39 2.02 2.30", "O 2.69 0.64 1.43", "Al -1.49 2.14 1.82", "O -0.16 -2.23 -2.32", "Al 1.70 -2.34 -1.80", "O -2.45 2.12 -1.45", "O -1.59 0.58 3.16", "O -1.11 3.50 0.60", "O 1.83 -0.81 -3.15", "O -3.37 -0.89 1.48", "Al 0.26 0.58 3.75", "O 2.69 -2.35 1.43", "Al 0.00 -0.81 -3.81", "O 3.60 0.65 -1.48", "Al -1.46 3.54 -1.12", "O 1.33 -3.73 -0.60", "O -3.32 2.11 1.46", "O 1.85 2.09 -3.18", "O -1.60 -2.33 3.16", "O -0.17 3.52 -2.38", "Al 1.71 -3.77 1.11", "Al 1.69 3.57 -1.77", "Al -0.01 2.08 -3.83", "Al -4.19 0.62 1.11", "Al -1.44 -3.80 1.75", "Al 0.28 -2.31 3.77", "O 0.41 -3.76 2.36", "O 3.53 -2.31 -1.45"]}, "warnings_in_any_run_including_those_set_aside": {"cutoff_below_recommended": "The cutoff of 420 eV is below the recommended 500 eV.", "neb_end_point": "The first end point is at least 0.064 eV higher than another geometry on the same side of the energy maximum, so the barrier from this end point is underestimated.", "barrier_in_doubt": "The path is highest at an end point, so it has no barrier, to the accuracy of force_tolerance."}, "run_times": ["a first look at one charge, with several r²SCAN relaxations side by side, in our DFT code (101 atoms): 101 s on 16 vCPUs (AMD EPYC).", "a stretch of the search, which is many r²SCAN relaxations and elastic bands, in our DFT code, 3 runs (101 to 241 atoms): 1,313 to 6,228 s each on 16 vCPUs (AMD EPYC).", "r²SCAN single point, in our DFT code, 2 runs (101 atoms): 14 to 16 s each on 16 vCPUs (AMD EPYC).", "r²SCAN single point, at the higher cutoff and on the finer mesh, in our DFT code, 3 runs (241 atoms): 37 to 63 s each on 16 vCPUs (AMD EPYC, Intel Xeon).", "relaxations in r²SCAN and then in HSE06, in our DFT code (101 atoms): 61 s on 16 vCPUs (AMD EPYC).", "elastic bands in r²SCAN and then in HSE06, with their ends' relaxations, in our DFT code, 2 runs (101 atoms): 231 to 252 s each on 16 vCPUs (AMD EPYC).", "HSE06 single point, in our DFT code (101 atoms): 36 s on 16 vCPUs (AMD EPYC).", "r²SCAN single points that test a closed shell against spin-polarised states, in our DFT code, 3 runs (101 to 241 atoms): 37 to 105 s each on 16 vCPUs (AMD EPYC)."]}